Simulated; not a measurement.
{"formula": "Y4GeO8", "space_group": "Pnma", "property": "electric field gradients and quadrupole couplings", "method": {"name": "r²SCAN", "program": "dft", "known_error": "In our tests on 74 crystals, 83 quadrupole couplings of various elements lay typically 10% from the measured ones, and within 25% four times in five, though small ones can be far off."}, "notes": ["The gradients are for atoms at rest. Vzz is the tensor's principal value of largest size. A coupling is the size of eQVzz/h, for the isotope's tabulated quadrupole moment Q (Stone, IAEA, INDC(NDS)-0833, 2021). A site's number counts its element's sites in the structure's order.", "The remaining notes are on the crystal's structure and ground state.", "The gap in r²SCAN is typically 20 to 30% too narrow, by our tests."], "structure": {"cell": {"a": 18.201, "b": 7.098, "c": 5.438}, "sites": [["Y", "4c", 0.0202, 0.25, 0.0251], ["Y", "4c", 0.2157, 0.25, 0.0289], ["Y", "8d", 0.0975, 0.0067, 0.531], ["Ge", "4c", 0.3205, 0.25, 0.491], ["O", "4c", 0.1215, 0.25, 0.2767], ["O", "4c", 0.1214, 0.25, 0.7764], ["O", "4c", 0.3356, 0.25, 0.8132], ["O", "4c", 0.4016, 0.25, 0.3114], ["O", "8d", 0.0095, 0.5258, 0.2575], ["O", "8d", 0.2261, 0.5557, 0.8645]], "relaxed_in": "r²SCAN", "starting_structure": "a guess, made by putting other elements into another crystal's structure, and relaxing or resizing it with learned potentials"}, "values": {"sites": {"Y1": {"Vzz_1e21_V_per_m2": 1.85, "asymmetry": 0.05}, "Y2": {"Vzz_1e21_V_per_m2": -3.17, "asymmetry": 0.36}, "Y3": {"Vzz_1e21_V_per_m2": 7.46, "asymmetry": 0.33}, "Ge": {"Vzz_1e21_V_per_m2": 3.26, "asymmetry": 0.28, "isotope": "73Ge", "quadrupole_coupling_size_MHz": 15.4, "highest_NQR_line_MHz": 2.56}, "O1": {"Vzz_1e21_V_per_m2": -1.94, "asymmetry": 0.28, "Vzz_axis": "at 76° to its shortest bond (to Y)", "isotope": "17O", "quadrupole_coupling_size_MHz": 1.2, "highest_NQR_line_MHz": 0.354}, "O2": {"Vzz_1e21_V_per_m2": -0.67, "asymmetry": 0.11, "Vzz_axis": "at 70° to its shortest bond (to Y)", "isotope": "17O", "quadrupole_coupling_size_MHz": 0.415, "highest_NQR_line_MHz": 0.124}, "O3": {"Vzz_1e21_V_per_m2": 9.82, "asymmetry": 0.01, "Vzz_axis": "towards a neighbouring Ge", "isotope": "17O", "quadrupole_coupling_size_MHz": 6.08, "highest_NQR_line_MHz": 1.82}, "O4": {"Vzz_1e21_V_per_m2": 8.13, "asymmetry": 0.1, "Vzz_axis": "at 12° to its shortest bond (to Ge)", "isotope": "17O", "quadrupole_coupling_size_MHz": 5.03, "highest_NQR_line_MHz": 1.51}, "O5": {"Vzz_1e21_V_per_m2": -1.21, "asymmetry": 0.4, "Vzz_axis": "at 24° to its shortest bond (to Y)", "isotope": "17O", "quadrupole_coupling_size_MHz": 0.747, "highest_NQR_line_MHz": 0.218}, "O6": {"Vzz_1e21_V_per_m2": 7.99, "asymmetry": 0.3, "Vzz_axis": "towards a neighbouring Ge", "isotope": "17O", "quadrupole_coupling_size_MHz": 4.95, "highest_NQR_line_MHz": 1.46}}}, "ground_state": {"method": "r²SCAN", "program": "dft", "energy_above_hull_meV_per_atom": 0, "magnetic_order": "none"}, "notes_on_the_results": {"notes": ["By Löwdin's projections, O3's p orbital along the axis of Vzz holds 1.53 electrons, and the two across it 1.77 each on average; O4's p orbital along the axis of Vzz holds 1.56 electrons, and the two across it 1.75 each on average; O6's p orbital along the axis of Vzz holds 1.55 electrons, and the two across it 1.75 each on average. These counts move charge from anions to cations, so they compare only between sites with like neighbours, and to about 0.03 electron. In our tests such counts followed large changes of a gradient, but not always those of about 10%."]}, "run_times": {"this_property": ["r²SCAN single point with electric field gradients (52 atoms, 60 k-points): 22 s on 16 vCPUs (AMD EPYC).", "r²SCAN single point (52 atoms, 60 k-points): 39 s on 16 vCPUs (AMD EPYC).", "Together these used 16 vCPU-minutes."]}}